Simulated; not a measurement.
{"formula": "CsCO2N6", "space_group": "P2_1/c", "property": "electric field gradients and quadrupole couplings", "method": {"name": "r²SCAN", "program": "dft", "known_error": "In our tests on 74 crystals, 83 quadrupole couplings of various elements lay typically 10% from the measured ones, and within 25% four times in five, though small ones can be far off."}, "notes": ["The gradients are for atoms at rest. Vzz is the tensor's principal value of largest size. A coupling is the size of eQVzz/h, for the isotope's tabulated quadrupole moment Q (Stone, IAEA, INDC(NDS)-0833, 2021). A site's number counts its element's sites in the structure's order.", "The remaining notes are on the crystal's structure and ground state.", "The gap in r²SCAN is typically 20 to 30% too narrow, by our tests."], "caution": "Some of these results are doubtful; see the notes after them.", "structure": {"cell": {"a": 5.666, "b": 12.574, "c": 8.842, "beta": 92.12}, "sites": [["Cs", "4e", 0.2102, 0.1472, 0.0693], ["C", "4e", 0.4121, 0.5356, 0.0273], ["O", "4e", 0.3018, 0.607, 0.5653], ["O", "4e", 0.4869, 0.1666, 0.7416], ["N", "4e", 0.1071, 0.6411, 0.0308], ["N", "4e", 0.1776, 0.5706, 0.7892], ["N", "4e", 0.1979, 0.631, 0.1666], ["N", "4e", 0.2396, 0.5821, 0.9403], ["N", "4e", 0.3388, 0.6178, 0.7049], ["N", "4e", 0.3875, 0.5668, 0.169]], "relaxed_in": "r²SCAN", "starting_structure": "a measured one from the Crystallography Open Database"}, "values": {"sites": {"Cs": {"Vzz_1e21_V_per_m2": -6.6, "asymmetry": 0.5, "isotope": "133Cs", "quadrupole_coupling_size_MHz": 0.547, "highest_NQR_line_MHz": 0.114}, "C": {"Vzz_1e21_V_per_m2": -1.46, "asymmetry": 0.49}, "O1": {"Vzz_1e21_V_per_m2": 22.0, "asymmetry": 0.75, "isotope": "17O", "quadrupole_coupling_size_MHz": 13.6, "highest_NQR_line_MHz": 3.75}, "O2": {"Vzz_1e21_V_per_m2": 21.2, "asymmetry": 0.82, "isotope": "17O", "quadrupole_coupling_size_MHz": 13.2, "highest_NQR_line_MHz": 3.58}, "N1": {"Vzz_1e21_V_per_m2": -8.79, "asymmetry": 0.72, "Vzz_axis": "at 44° to its shortest bond (to N)", "isotope": "14N", "quadrupole_coupling_size_MHz": 4.35, "highest_NQR_line_MHz": 4.04}, "N2": {"Vzz_1e21_V_per_m2": 12.3, "asymmetry": 0.65, "Vzz_axis": "at 39° to its shortest bond (to N)", "isotope": "14N", "quadrupole_coupling_size_MHz": 6.06, "highest_NQR_line_MHz": 5.53}, "N3": {"Vzz_1e21_V_per_m2": -9.35, "asymmetry": 0.42, "Vzz_axis": "at 55° to its shortest bond (to N)", "isotope": "14N", "quadrupole_coupling_size_MHz": 4.62, "highest_NQR_line_MHz": 3.95}, "N4": {"Vzz_1e21_V_per_m2": -6.85, "asymmetry": 0.24, "Vzz_axis": "at 86° to its shortest bond (to N)", "isotope": "14N", "quadrupole_coupling_size_MHz": 3.39, "highest_NQR_line_MHz": 2.74}, "N5": {"Vzz_1e21_V_per_m2": 1.03, "asymmetry": 0.35, "Vzz_axis": "at 13° to its shortest bond (to O)", "isotope": "14N", "quadrupole_coupling_size_MHz": 0.509, "highest_NQR_line_MHz": 0.426}, "N6": {"Vzz_1e21_V_per_m2": -9.0, "asymmetry": 0.39, "Vzz_axis": "at 43° to its shortest bond (to C)", "isotope": "14N", "quadrupole_coupling_size_MHz": 4.45, "highest_NQR_line_MHz": 3.77}}}, "ground_state": {"method": "r²SCAN", "program": "dft", "energy_above_hull_meV_per_atom": 679, "magnetic_order": "none"}, "notes_on_the_results": {"notes": ["By Löwdin's projections, N2's p orbital along the axis of Vzz holds 0.87 electrons, and the two across it 1.42 each on average; N3's p orbital along the axis of Vzz holds 1.46 electrons, and the two across it 1.05 each on average; N6's p orbital along the axis of Vzz holds 1.52 electrons, and the two across it 1.10 each on average. These counts move charge from anions to cations, so they compare only between sites with like neighbours, and to about 0.03 electron. In our tests such counts followed large changes of a gradient, but not always those of about 10%.", "Where the asymmetry is near 1, Vzz's sign and axis say little."]}, "run_times": {"this_property": ["r²SCAN single point with electric field gradients (40 atoms, 60 k-points): 18 s on 16 vCPUs (AMD EPYC).", "r²SCAN single point (40 atoms, 60 k-points): 29 s on 16 vCPUs (AMD EPYC).", "Together these used 13 vCPU-minutes."]}}